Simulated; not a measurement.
{"formula": "NiPd2Ge4", "space_group": "R-3m", "property": "relaxed structure and formation energy", "method": {"name": "r²SCAN", "program": "dft", "known_error": "On alloys and other crystals with few anions or none in our tests, it missed measured formation enthalpies by 0.05 eV per atom and volumes by 1.5% on average. Its competing phases and elements may have used any of our builds. Put on one zero, their energies agreed within 0.13 meV per atom in nine of ten, but about one magnetic run in fifty ended in another state."}, "notes": ["A learned potential took the relaxation's first steps, and DFT finished it. No distortion of lower symmetry was looked for, except any that an order of spins or orbitals brings, so the crystal may be unstable against one.", "The hull is built from a list of measured and predicted phases of these elements, in the same method. Most of those were relaxed by a learned potential and then loosely by DFT, which in a few left the potential's cell as it was.", "In our tests the cohesive energies of 22 transition metals missed by 0.4 eV per atom on average, and a compound carries its elements' errors in proportion.", "The states at the Fermi level are averaged over about 0.1 eV.", "A label such as Ge1 counts that element's sites, in the structure's order.", "Our list of phases has no other structure of this formula, so none was compared."], "structure": {"cell": {"a": 3.856, "c": 26.74}, "sites": [["Ni", "3a", 0, 0, 0], ["Pd", "6c", 0, 0, 0.095], ["Ge", "6c", 0, 0, 0.1948], ["Ge", "6c", 0, 0, 0.3714]], "relaxed_in": "r²SCAN", "before_relaxation": {"source": "a calculated one from the Alexandria database", "space_group": "R-3m", "cell": {"a": 3.905, "c": 27.043}, "sites": [["Ni", "3a", 0, 0, 0], ["Pd", "6c", 0, 0, 0.095], ["Ge", "6c", 0, 0, 0.1956], ["Ge", "6c", 0, 0, 0.3719]]}}, "values": {"formation_energy_eV_per_atom": -0.195, "energy_above_hull_meV_per_atom": 119, "cohesive_energy_eV_per_atom": 4.25, "band_gap_eV": 0.0, "states_at_fermi_level_per_eV_per_atom": 0.35, "unenhanced_sommerfeld_coefficient_mJ_per_K2_per_mol_of_atoms": 0.82, "density_g_per_cm3": 8.13, "volume_Å3_per_atom": 16.4, "magnetic_order": "none", "dimensions_of_bonding": 3, "is_polar": false, "nearest_neighbours_Å": {"Ni–Ge": 2.45, "Pd–Ge": 2.51}, "neighbours": {"Ni": "6 Ge at 2.45 Å and 2 Pd at 2.54 Å", "Pd": "7 Ge (3 at 2.51, 1 at 2.67 and 3 at 2.70 Å) and 1 Ni at 2.54 Å", "Ge1": "4 Pd (3 at 2.51 and 1 at 2.67 Å) and 3 Ge at 2.69 Å", "Ge2": "3 Ni at 2.45 Å and 3 Pd at 2.70 Å"}, "shortest_distances_of_other_pairs_Å": {"Ni–Ni": 3.86, "Pd–Pd": 3.86}, "lowest_mixture_of_other_formulas": [{"formula": "PdGe", "space_group": "Pnma", "share_of_atoms": 0.571, "formation_energy_eV_per_atom": -0.418, "structure_is_from": "the Materials Project"}, {"formula": "NiGe", "space_group": "Pnma", "share_of_atoms": 0.286, "formation_energy_eV_per_atom": -0.263, "structure_is_from": "the Materials Project"}, {"formula": "Ge", "share_of_atoms": 0.143}], "energy_above_that_mixture_meV_per_atom": 119}, "notes_on_the_results": {"notes": ["The formation energy is relative to ferromagnetic fcc Ni, fcc Pd (ferromagnetic in r²SCAN, unlike the real metal; the moments lower that metal by about 10 meV per Pd atom) and diamond Ge.", "No lower state came from starting with parallel or opposed spins."]}, "run_times": {"relaxation_and_ground_state": ["The learned potential PET-OMat, first guess at the structure, which DFT may not use (7 atoms): 5 s on 4 vCPUs (AMD EPYC).", "r²SCAN single point, 8 runs: from 6 s (7 atoms, 432 k-points, light settings) to 35 s (14 atoms, 196 k-points, spin-polarised, light settings) on 4 vCPUs (Intel Xeon), summing to 1.9 min.", "r²SCAN single point, 2 runs (14 atoms, 196 k-points, spin-polarised, light settings): 18 to 20 s each on 16 vCPUs (Intel Xeon).", "r²SCAN relaxation (7 atoms, 432 k-points, 7 steps): 29 s on 4 vCPUs (Intel Xeon).", "r²SCAN relaxation (7 atoms, 968 k-points, 3 steps): 8 s on 16 vCPUs (Intel Xeon).", "r²SCAN single point with band energies (7 atoms, 400 k-points, bands at 276 k-points): 10 s on 16 vCPUs (Intel Xeon).", "Together these used 25 vCPU-minutes."]}}